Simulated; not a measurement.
{"formula": "PdCuAuZn", "space_group": "F-43m", "property": "orbital make-up of the electronic states", "method": {"name": "r²SCAN, with Löwdin's projections of the states", "program": "our DFT code", "known_error": "In our tests on 61 crystals, our DFT code and VASP agreed within 0.05 eV on a centre and 1 point on a share nine times in ten, but another choice of orbitals often changes a share by 10 to 60% of itself, and typically moves a centre by 0.1 eV, or by 0.3 for an early metal's d and 0.7 for a metal's p."}, "notes": ["Our DFT code projects the states on free atoms' orbitals, made orthogonal by Löwdin's method, and our own script averages over energy, so counts and shares are approximate.", "A shell's centre is the mean energy of the middle 80% of its filled states, over all its element's atoms, and its marks are the means around their 10% and 90% points. Its count includes its share of the bonds, so a formally empty shell has one too.", "In our tests against measurement (in arXiv:1505.05245 and arXiv:2007.11150), r²SCAN put the d states of Zn and Cd 1.6 to 3.2 eV too high.", "Energies are from the Fermi level, and states are counted down to −12 eV, or −17 for Zn 3d. A shell may have gaps between its marks, so its centre is a mean and needn't be a level. Weight in a distant band can pull a mark far out, and the centre too.", "Densities of states are of both spins, and are converged to about 5%, except beside narrow peaks and in dips. Those at the Fermi level are averaged over about 0.1 eV, so beside a steep edge they take in its tail.", "These states are calculated without spin–orbit coupling, which would split Au 5d."], "caution": "Some of these results are doubtful; see the notes after them.", "structure": {"cell": {"a": 6.106}, "sites": [["Pd", "4a", 0, 0, 0], ["Cu", "4c", 0.25, 0.25, 0.25], ["Au", "4b", 0.5, 0.5, 0.5], ["Zn", "4d", 0.75, 0.75, 0.75]], "relaxed_in": "r²SCAN", "starting_structure": "a calculated one from the Alexandria database"}, "values": {"filled_shells": {"Pd 4d": {"electrons_per_atom": 9.6, "centre_eV": -2.98, "lower_mark_eV": -5.4, "upper_mark_eV": -1.6}, "Cu 3d": {"electrons_per_atom": 9.8, "centre_eV": -2.53, "lower_mark_eV": -4.3, "upper_mark_eV": -1.6}, "Au 5d": {"electrons_per_atom": 9.8, "centre_eV": -5.11, "lower_mark_eV": -6.8, "upper_mark_eV": -2.7}, "Zn 3d": {"electrons_per_atom": 10.0, "centre_eV": -7.61, "lower_mark_eV": -7.8, "upper_mark_eV": -6.4}}, "states_at_the_fermi_level_per_eV_per_atom": 0.33, "mean_states_per_eV_per_atom_in_ranges_from_the_fermi_level": {"−1.5 to 0 eV": 0.33, "−0.3 to 0 eV": 0.34, "0 to 0.3 eV": 0.31, "0 to 1.5 eV": 0.28}, "shares_at_the_fermi_level_percent": {"Pd 4d": 19, "Cu 3d": 8, "Au 5d": 6, "Zn 3d": 1, "the rest": 65}, "states_at_the_fermi_level_per_eV_per_atom_of_its_element": {"Pd 4d": 0.25, "Cu 3d": 0.11, "Au 5d": 0.084, "Zn 3d": 0.008}}, "ground_state": {"method": "r²SCAN", "program": "our DFT code", "energy_above_hull_meV_per_atom": 39, "magnetic_order": "none"}, "notes_on_the_results": {"notes": ["Within 1.5 eV of the Fermi level the density of states, per eV and atom and averaged over about 0.1 eV, is highest (0.80) at the lower end of that range. Within 1.5 eV of the Fermi level it is lowest (0.21) at −0.85 eV.", "The rest of the states lies in shells that aren't named, such as most elements' outer s, or in no orbital, as between the atoms. At the Fermi level it is so large that the named shells are a poor description. Most metals' empty p shells aren't projected on, so their neighbours' counts and shares take in part of that weight."]}, "run_times": {"this_property": ["Our DFT code, r²SCAN single point with density of states (4 atoms, 10×10×10 k-mesh, 19×19×19 k-mesh for the density of states): 21 s on 4 vCPUs (AMD EPYC)."]}}